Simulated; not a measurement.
{"formula": "Ca2Zn4Ga3Si", "space_group": "P-4m2", "property": "orbital make-up of the electronic states", "method": {"name": "r²SCAN, with Löwdin's projections of the states", "program": "our DFT code", "known_error": "In our tests on 61 crystals, our DFT code and VASP agreed within 0.05 eV on a centre and 1 point on a share nine times in ten, but another choice of orbitals often changes a share by 10 to 60% of itself, and typically moves a centre by 0.1 eV, or by 0.3 for an early metal's d and 0.7 for a metal's p."}, "notes": ["Our DFT code projects the states on free atoms' orbitals, made orthogonal by Löwdin's method, and our own script averages over energy, so counts and shares are approximate.", "A shell's centre is the mean energy of the middle 80% of its filled states, over all its element's atoms, and its marks are the means around their 10% and 90% points. Its count includes its share of the bonds, so a formally empty shell has one too.", "In our tests against measurement (in arXiv:1505.05245 and arXiv:2007.11150), r²SCAN put the d states of Zn and Cd 1.6 to 3.2 eV too high.", "Energies are from the Fermi level, and states are counted down to −17 eV. A shell may have gaps between its marks, so its centre is a mean and needn't be a level. Weight in a distant band can pull a mark far out, and the centre too.", "Densities of states are of both spins, and are converged to about 5%, except beside narrow peaks and in dips. Those at the Fermi level are averaged over about 0.1 eV, so beside a steep edge they take in its tail.", "The rest of the states lies in shells that aren't named, such as most elements' outer s, or in no orbital, as between the atoms. Most metals' empty p shells aren't projected on, so their neighbours' counts and shares take in part of that weight.", "The empty d shell of Ca is projected on for the shares, and not for the counts.", "The d shell of Ca is wide enough to take in part of the neighbours' states, so its weight at the Fermi level can be too high."], "values": {"filled_shells": {"Zn 3d": {"electrons_per_atom": 9.9, "centre_eV": -7.58, "lower_mark_eV": -8.0, "upper_mark_eV": -7.1}, "Ga 4s": {"electrons_per_atom": 1.5, "centre_eV": -6.44, "lower_mark_eV": -9.3, "upper_mark_eV": -2.2}, "Ga 4p": {"electrons_per_atom": 3.2, "centre_eV": -2.63, "lower_mark_eV": -7.1, "upper_mark_eV": -0.5}, "Si 3p": {"electrons_per_atom": 3.4, "centre_eV": -3.37, "lower_mark_eV": -7.7, "upper_mark_eV": -0.8}}, "states_at_the_fermi_level_per_eV_per_atom": 0.33, "mean_states_per_eV_per_atom_in_ranges_from_the_fermi_level": {"−1.5 to 0 eV": 0.4, "−0.3 to 0 eV": 0.35, "0 to 0.3 eV": 0.3, "0 to 1.5 eV": 0.2}, "shares_at_the_fermi_level_percent": {"Ga 4p": 49, "Ca 3d": 18, "Si 3p": 10, "Ga 4s": 5, "Zn 3d": 2, "the rest": 16}, "states_at_the_fermi_level_per_eV_per_atom_of_its_element": {"Ca 3d": 0.29, "Zn 3d": 0.016, "Ga 4s": 0.054, "Ga 4p": 0.54, "Si 3p": 0.33}}, "structure": {"cell": {"a": 4.126, "c": 10.883}, "sites": [["Ca", "2g", 0, 0.5, 0.25], ["Zn", "1a", 0, 0, 0], ["Zn", "1b", 0.5, 0.5, 0], ["Zn", "2g", 0, 0.5, 0.6373], ["Ga", "1c", 0.5, 0.5, 0.5], ["Ga", "2g", 0, 0.5, 0.8626], ["Si", "1d", 0, 0, 0.5]], "relaxed_in": "r²SCAN", "starting_structure": "a calculated one from the Alexandria database"}, "ground_state": {"method": "r²SCAN", "program": "our DFT code", "energy_above_hull_meV_per_atom": 47, "magnetic_order": "none"}, "notes_on_the_results": {"notes": ["Within 1.5 eV of the Fermi level the density of states, per eV and atom and averaged over about 0.1 eV, is highest (0.46) at −1.20 eV. Within 1.5 eV of the Fermi level it is lowest (0.10) at +1.25 eV."]}, "run_times": {"this_property": ["Our DFT code, r²SCAN single point with density of states, 2 runs (10 atoms, 324 k-points, 1,536-point k-mesh for the density of states): 28 to 30 s each on 16 vCPUs (AMD EPYC).", "Of these, the runs added for the analysis of the shells (methods run: r²SCAN) used 8.0 vCPU-minutes.", "Of these, the runs added for the analysis of the Fermi level (methods run: r²SCAN) used 7.5 vCPU-minutes.", "A calculation may also rest on runs that weren't added for it."]}}